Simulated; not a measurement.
{"formula": "K2PrErS4", "space_group": "P2/m", "property": "band gap", "method": {"name": "HSE06, without phonons or spin–orbit coupling", "program": "our DFT code", "known_error": "In our tests on six semiconductors with 4f electrons in the core, HSE06's gap was narrower than the measured one, mostly an edge of absorption, by 0.35 eV on average and by up to 0.6."}, "notes": ["Real 4f levels can lie within the gap, and absorb light below it.", "Coordinates of k are in the reciprocal axes of the conventional cell.", "The remaining notes are on the crystal's structure and ground state.", "Pr and Er are calculated as trivalent, with their 4f electrons held in the core, so those moments and levels are left out. Their PAW files are pslibrary's, regenerated with an added f projector that was set by agreement with VASP."], "values": {"band_gap_eV": 3.11, "gap_type": "direct", "valence_top_at": "Γ", "conduction_bottom_at": "Γ", "least_direct_gap_eV": 3.11}, "structure": {"cell": {"a": 7.097, "b": 4.092, "c": 7.654, "beta": 107.97}, "sites": [["K", "1a", 0, 0, 0], ["K", "1e", 0.5, 0.5, 0], ["Pr", "1f", 0, 0.5, 0.5], ["Er", "1g", 0.5, 0, 0.5], ["S", "2m", 0.2489, 0, 0.7098], ["S", "2n", 0.2765, 0.5, 0.2956]], "relaxed_in": "r²SCAN+rVV10", "starting_structure": "a calculated one from the Alexandria database"}, "ground_state": {"method": "r²SCAN+rVV10", "program": "our DFT code", "energy_above_hull_meV_per_atom": 12, "band_gap_eV": 2.52, "magnetic_order_without_4f_moments": "none"}, "notes_on_the_results": {"notes": ["The conduction bands are as low at the zone-boundary point k = (0.5, 0.5, −0.5), to within 0.01 eV."]}, "run_times": {"this_property": ["Our DFT code, HSE06 single point with band energies (8 atoms, 50 k-points, bands at 6 k-points): 74 s on 16 vCPUs (Intel Xeon)."]}}